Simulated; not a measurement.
{"formula": "C14H6AgN7O3", "space_group": "Cm", "property": "relaxed structure and formation energy", "method": {"name": "r²SCAN+rVV10", "program": "dft", "known_error": "On molecular and organic crystals with hydrogen in our tests, none with a Hubbard U, it put 14 formation energies 0.1 eV per atom below their measured enthalpies, and made volumes 5% too small, on average. Its competing phases and elements may have used any of our builds. Put on one zero, their energies agreed within 0.13 meV per atom in nine of ten, but about one magnetic run in fifty ended in another state."}, "notes": ["The hull is built from a list of measured and predicted phases of these elements, in the same method. Most of those were relaxed by a learned potential and then loosely by DFT, which in a few left the potential's cell as it was.", "In our tests the cohesive energies of 22 transition metals missed by 0.4 eV per atom on average, and a compound carries its elements' errors in proportion.", "An organic compound can lie far above the hull and still keep, since its bonds change only over high barriers.", "The groups are judged by their atoms' distances, and leave out bonds to metals.", "A label such as C1 counts that element's sites, in the structure's order.", "The formation energy is relative to fcc Ag, graphite, O₂ molecules, N₂ molecules and H₂ molecules.", "Our list of phases has no other structure of this formula, so none was compared.", "r²SCAN+rVV10 puts Cu's and Ag's filled d levels too high, so such a compound's gap is typically 0.6 to 1.1 eV too narrow, and can close."], "structure": {"cell": {"a": 7.266, "b": 24.226, "c": 5.238, "beta": 127.97}, "sites": [["Ag", "2a", 0.0185, 0, -0.0064], ["C", "4b", 0.0738, 0.1332, 0.6263], ["C", "4b", 0.1106, 0.0889, 0.4927], ["C", "4b", 0.2311, 0.1426, 0.9651], ["C", "4b", 0.2347, 0.3433, 0.0882], ["C", "4b", 0.2828, 0.3892, 0.9803], ["C", "4b", 0.3379, 0.2865, 0.5468], ["C", "4b", 0.3812, 0.3319, 0.4183], ["O", "2a", 0.3621, 0, 0.0304], ["O", "2a", 0.5057, 0, 0.5379], ["O", "2a", 0.7374, 0, 0.4057], ["N", "2a", 0.5358, 0, 0.3277], ["N", "4b", 0.3043, 0.2507, 0.659], ["N", "4b", 0.3605, 0.1495, 0.2419], ["N", "4b", 0.4667, 0.4221, 0.1768], ["H", "4b", 0.0866, 0.3172, 0.919], ["H", "4b", 0.1692, 0.3998, 0.7254], ["H", "4b", 0.2589, 0.0616, 0.6458]], "relaxed_in": "r²SCAN+rVV10", "before_relaxation": {"source": "a measured one from the Crystallography Open Database", "space_group": "Cm", "cell": {"a": 7.328, "b": 25.005, "c": 5.368, "beta": 128.93}, "sites": [["Ag", "2a", 0, 0, 0], ["C", "4b", 0.0738, 0.1332, 0.6234], ["C", "4b", 0.1054, 0.0888, 0.4978], ["C", "4b", 0.2311, 0.1423, 0.9636], ["C", "4b", 0.2414, 0.343, 0.0882], ["C", "4b", 0.2837, 0.3882, 0.9862], ["C", "4b", 0.3469, 0.2864, 0.5388], ["C", "4b", 0.3873, 0.3319, 0.4141], ["O", "2a", 0.3476, 0, 0.037], ["O", "2a", 0.4917, 0, 0.5318], ["O", "2a", 0.7232, 0, 0.4147], ["N", "2a", 0.521, 0, 0.3306], ["N", "4b", 0.3136, 0.2512, 0.6415], ["N", "4b", 0.3591, 0.1488, 0.2354], ["N", "4b", 0.4621, 0.422, 0.185], ["H", "4b", 0.1152, 0.3198, 0.939], ["H", "4b", 0.1815, 0.396, 0.7635], ["H", "4b", 0.2332, 0.0654, 0.6394]]}}, "values": {"formation_energy_eV_per_atom": 0.136, "energy_above_hull_meV_per_atom": 475, "cohesive_energy_eV_per_atom": 5.26, "band_gap_eV": 1.58, "gap_is_direct": false, "least_direct_gap_eV": 1.79, "density_g_per_cm3": 1.96, "volume_Å3_per_atom": 11.72, "magnetic_order": "none", "covalent_groups_of_non_metals_per_formula_unit": {"C7H3N3": 2, "NO3": 1}, "dimensions_of_bonding": 1, "is_polar": true, "nearest_neighbours_Å": {"C–H": 1.08, "C–N": 1.15, "O–N": 1.25, "C–C": 1.39, "Ag–N": 2.25}, "neighbours": {"Ag": "2 N at 2.25 Å and 4 O (2 at 2.38 to 2.43 and 2 at 2.87 to 2.94 Å) [2 more N at 3.02 to 3.07 Å]", "C1 and C7": "3 C at 1.39 to 1.42 Å", "C2 and C5": "1 H at 1.08 Å, 1 N at 1.33 to 1.34 Å and 1 C at 1.39 to 1.40 Å (N–C–C 122 to 123°)", "C3 and C6": "1 N at 1.15 to 1.16 Å and 1 C at 1.42 Å (N–C–C 178 to 179°)", "C4": "1 H at 1.08 Å and 2 C at 1.39 Å (C–C–C 118°)", "O1 and O3": "1 N at 1.26 Å and 1 Ag at 2.38 to 2.43 Å (N–O–Ag 108°)", "O2": "1 N at 1.25 Å and 2 Ag at 2.87 and 2.94 Å", "N1": "3 O (1 at 1.25 and 2 at 1.26 Å)", "N2 and N3": "1 C at 1.15 to 1.16 Å", "N4": "2 C at 1.33 and 1.34 Å (119° apart) and 1 Ag at 2.25 Å", "H1, H2 and H3": "1 C at 1.08 Å"}, "shortest_distances_of_other_pairs_Å": {"Ag–C": 3.12}, "lowest_mixture_of_other_formulas": [{"formula": "C", "share_of_atoms": 0.415}, {"formula": "NH4HCO3", "space_group": "Pccn", "share_of_atoms": 0.242, "formation_energy_eV_per_atom": -0.965, "structure_is_from": "the Materials Project"}, {"formula": "N2", "space_group": "P4_2/mnm", "share_of_atoms": 0.177, "formation_energy_eV_per_atom": -0.047, "structure_is_from": "the Materials Project"}, {"formula": "NH4CH2O2N", "space_group": "Ibam", "share_of_atoms": 0.133, "formation_energy_eV_per_atom": -0.731, "structure_is_from": "the Materials Project"}, {"formula": "Ag", "share_of_atoms": 0.032}], "energy_above_that_mixture_meV_per_atom": 475}, "measured": ["Measured at 160 K: a = 7.328 Å, b = 25.005 Å, c = 5.368 Å and β = 128.93° (Inorganic Chemistry, 2004; COD 4310272). The relaxed volume is 5.0% smaller. In the measured cell, the relaxed fractional coordinates put every atom within 0.19 Å of its measured place.", "Measured: volume 12.34 Å³/atom (160 K, diffraction)."], "notes_on_the_results": {"notes": ["DFT reaches this structure both by itself and after a learned potential has taken the relaxation's first steps. No distortion of lower symmetry was looked for, except any that an order of spins or orbitals brings, so the crystal may be unstable against one.", "Its volume ends 5% smaller than in the measured structure from which it began. The calculation leaves out thermal and zero-point expansion.", "Through its 4 O, Ag shares edges with 2 N, and corners with 2 Ag (Ag–O–Ag 168°). Through its 3 O, N1 shares edges with 2 Ag. That count leaves out C.", "The strongest bonds, judged by their lengths, form chains, and the shortest contact between those is O–H at 2.23 Å. Between atoms other than H it is C–O at 3.09 Å.", "No moments survive from a start with parallel spins.", "The band gap is indirect, from Γ to a point near k = (0.37, 0.04, 0.06). The least direct gap lies at Γ. Here k is in the reciprocal axes of the conventional cell."]}, "run_times": {"relaxation_and_ground_state": ["The learned potential PET-MAD, first guess at the structure, which DFT may not use (31 atoms): 32 s on 4 vCPUs (AMD EPYC).", "r²SCAN+rVV10 single point, 2 runs (31 atoms, 25 k-points, spin-polarised): 14 to 16 s each on 16 vCPUs (AMD EPYC).", "r²SCAN+rVV10 relaxation, 5 runs (31 atoms): from 10 s (20 k-points, 5 steps) to 45 s (25 k-points, 16 steps) on 16 vCPUs (AMD EPYC), summing to 1.7 min.", "r²SCAN+rVV10 single point with band energies, 3 runs (31 atoms, 30 k-points): from 12 s (bands at 17 k-points) to 26 s (bands at 93 k-points) on 16 vCPUs (AMD EPYC), summing to 59 s.", "Together these used 53 vCPU-minutes."]}}